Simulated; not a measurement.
{"formula": "Ca2Cr2O7", "space_group": "P-1", "property": "relaxed structure and formation energy", "method": {"name": "r²SCAN+U (U = 1 eV on Cr)", "program": "dft", "known_error": "On oxides and halides with a U in our tests, it missed measured formation enthalpies by 0.03 eV per atom and volumes by 1% on average. Its competing phases and elements may have used one too. Put on one zero, their energies agreed within 0.13 meV per atom in nine of ten, but about one magnetic run in fifty ended in another state."}, "notes": ["A learned potential took the relaxation's first steps, and DFT finished it. No distortion of lower symmetry was looked for, except any that an order of spins or orbitals brings, so the crystal may be unstable against one.", "The hull is built from a list of measured and predicted phases of these elements, in the same method. Most of those were relaxed by a learned potential and then loosely by DFT, which in a few left the potential's cell as it was.", "The energies of the metals with a U, and of O₂, F₂ and Cl₂, each have a shift that is fitted to measured formation enthalpies.", "A label such as Ca1 counts that element's sites, in the structure's order.", "The formation energy is relative to fcc Ca, Cr's fitted energy and O₂'s fitted energy.", "Our list of phases has no other structure of this formula, so none was compared.", "r²SCAN+U can choose the wrong magnetic order, or give one to a crystal that really has none."], "caution": "Some of these results are doubtful; see the notes after them.", "values": {"formation_energy_eV_per_atom": -2.505, "energy_above_hull_meV_per_atom": 55, "band_gap_eV": 0.19, "gap_is_direct": false, "least_direct_gap_eV": 0.31, "density_g_per_cm3": 3.47, "volume_Å3_per_atom": 12.87, "magnetic_order": "ferromagnetic", "kind_of_order_is_decided_in_this_method": false, "net_moment_μB_per_formula_unit": 2.0, "dimensions_of_bonding": 3, "is_polar": false, "nearest_neighbours_Å": {"Cr–O": 1.62, "Ca–O": 2.27}, "neighbours": {"Ca1": "8 O (7 at 2.27 to 2.76 and 1 at 3.15 Å) [2 more O at 3.62 to 3.70 Å]", "Ca2": "7 O at 2.29 to 2.48 Å", "Cr1": "5 O at 1.62 to 1.99 Å", "Cr2": "4 O (1 at 1.68, 1 at 1.69 and 2 at 1.71 Å) [CrO₄ tetrahedron, angles 107 to 115°]", "O1": "2 Cr at 1.82 and 1.90 Å (100° apart) and 2 Ca at 2.36 and 2.76 Å", "O2": "1 Cr at 1.69 Å and 3 Ca (1 at 2.37, 1 at 2.41 and 1 at 3.15 Å)", "O3, O4 and O6": "1 Cr at 1.62 to 1.69 Å and 2 Ca at 2.27 to 2.48 Å", "O5": "1 Cr at 1.71 Å and 3 Ca (1 at 2.40, 1 at 2.42 and 1 at 2.54 Å)", "O7": "2 Cr at 1.71 and 1.99 Å (126° apart) and 1 Ca at 2.46 Å"}, "shortest_distances_of_other_pairs_Å": {"Cr–Cr": 2.85, "Ca–Cr": 3.39, "Ca–Ca": 3.64}, "lowest_mixture_of_other_formulas": [{"formula": "CaCrO4", "space_group": "I4_1/amd", "share_of_atoms": 0.727, "formation_energy_eV_per_atom": -2.456, "structure_is_from": "the Materials Project"}, {"formula": "CaCr2O4", "space_group": "Pnma", "share_of_atoms": 0.212, "formation_energy_eV_per_atom": -2.708, "structure_is_from": "the Materials Project"}, {"formula": "CaO", "space_group": "Fm-3m", "share_of_atoms": 0.061, "formation_energy_eV_per_atom": -3.293, "structure_is_from": "the Materials Project"}], "energy_above_that_mixture_meV_per_atom": 55}, "structure": {"cell": {"a": 6.655, "b": 6.903, "c": 6.964, "alpha": 86, "beta": 62.92, "gamma": 83.82}, "sites": [["Ca", "2i", 0.2273, 0.4222, 0.2371], ["Ca", "2i", 0.2418, 0.8399, 0.8256], ["Cr", "2i", 0.2239, 0.934, 0.349], ["Cr", "2i", 0.3055, 0.3375, 0.7309], ["O", "2i", 0.0277, 0.8946, 0.6309], ["O", "2i", 0.1429, 0.1792, 0.9186], ["O", "2i", 0.1575, 0.4502, 0.6074], ["O", "2i", 0.2374, 0.7748, 0.1827], ["O", "2i", 0.3712, 0.5066, 0.8578], ["O", "2i", 0.3919, 0.1198, 0.2517], ["O", "2i", 0.4476, 0.7911, 0.4348]], "relaxed_in": "r²SCAN+U (U = 1 eV on Cr)", "before_relaxation": {"source": "a guess, made by putting other elements into another crystal's structure, and relaxing or resizing it with learned potentials", "space_group": "P-1", "cell": {"a": 6.66, "b": 6.951, "c": 7.004, "alpha": 85.53, "beta": 63.54, "gamma": 82.76}, "sites": [["Ca", "2i", 0.2328, 0.4423, 0.2381], ["Ca", "2i", 0.2507, 0.8446, 0.8207], ["Cr", "2i", 0.2224, 0.9415, 0.3464], ["Cr", "2i", 0.2998, 0.3348, 0.736], ["O", "2i", 0.0406, 0.9019, 0.6273], ["O", "2i", 0.1366, 0.1812, 0.9193], ["O", "2i", 0.1568, 0.4506, 0.6062], ["O", "2i", 0.2423, 0.7832, 0.1745], ["O", "2i", 0.3645, 0.5047, 0.8587], ["O", "2i", 0.3813, 0.131, 0.2527], ["O", "2i", 0.4566, 0.7959, 0.4269]]}}, "notes_on_the_results": {"notes": ["Through its 8 O, Ca1 shares edges with 5 Ca and 2 Cr, and corners with 1 Ca and 5 Cr. Through its 7 O, Ca2 shares edges with 4 Ca and 1 Cr, and corners with 1 Ca and 7 Cr. Through its 5 O, Cr1 shares edges with 2 Ca and 1 Cr, and corners with 5 Ca and 1 Cr (Cr–O–Cr 126°). Through its 4 O, Cr2 shares an edge with 1 Ca, and corners with 7 Ca and 1 Cr (Cr–O–Cr 126°).", "The magnetic order is undecided, since the lowest states are too close to rank with confidence.", "The gap depends on the order: in r²SCAN+U and on the same k-points, another state, with opposed spins and no net moment, has a gap that is 0.12 eV wider.", "Occupations of the d shells' natural orbitals, out of 1 for each spin, with U = 1 eV on Cr: Cr1, majority 0.97, 0.47, 0.45, 0.42, 0.39 and minority 0.39, 0.38, 0.36, 0.29, 0.17; Cr2, majority 0.94, 0.44, 0.43, 0.40, 0.39 and minority 0.38, 0.37, 0.36, 0.33, 0.25.", "The electrons with a U may settle in several states, and this is the lowest that a search found in this cell.", "The band gap is indirect, from the zone-boundary point k = (0.5, 0.5, 0.5) to a point near k = (0.01, −0.11, 0.39). Both edges of the gap belong to the majority spin. The least direct gap within one spin lies at a point near k = (0.09, −0.33, 0.49). Here k is in the reciprocal axes of the conventional cell.", "In our tests on oxides of tetravalent or pentavalent Cr, so narrow a gap in r²SCAN with a U was typically a quarter of HSE06's. So it may be several times too narrow, though the only one that we could set against measurement was too wide."]}, "run_times": {"relaxation_and_ground_state": ["The learned potential PET-OMat, first guess at the structure, which DFT may not use (22 atoms): 13 s on 4 vCPUs (AMD EPYC).", "r²SCAN+U single point, 54 runs: from 7 s (22 atoms, 3×3×3 k-mesh, spin-polarised, light settings) to 2.5 min (88 atoms, 42 k-points, spin-polarised) on 16 vCPUs, summing to 29 min.", "r²SCAN+U search for the lowest filling of the orbitals, 2 runs (22 atoms, 12 k-points, spin-polarised, light settings): 17 s to 2.7 min each on 4 vCPUs (AMD EPYC).", "r²SCAN+U relaxation, 3 runs (spin-polarised): from 32 s (22 atoms, 72 k-points, 7 steps) to 3.0 min (88 atoms, 3×3×3 k-mesh, 7 steps) on 16 vCPUs (AMD EPYC), summing to 4.8 min.", "r²SCAN+U single point with band energies, 3 runs (22 atoms, 168 k-points, spin-polarised): from 39 s (bands at 60 k-points) to 74 s (bands at 261 k-points) on 16 vCPUs (AMD EPYC), summing to 2.5 min.", "Together these used 9.8 vCPU-hours."]}}